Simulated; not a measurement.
{"formula": "AgBiS2", "space_group": "R-3m", "property": "orbital make-up of the electronic states", "method": {"name": "r²SCAN, with Löwdin's projections of the states", "program": "our DFT code", "known_error": "In our tests on 61 crystals, our DFT code and VASP agreed within 0.05 eV on a centre and 1 point on a share nine times in ten, but another choice of orbitals often changes a share by 10 to 60% of itself, and typically moves a centre by 0.1 eV, or by 0.3 for an early metal's d and 0.7 for a metal's p."}, "notes": ["Our DFT code projects the states on free atoms' orbitals, made orthogonal by Löwdin's method, and our own script averages over energy, so counts and shares are approximate.", "A shell's centre is the mean energy of the middle 80% of its filled states, over all its element's atoms, and its marks are the means around their 10% and 90% points. Its count includes its share of the bonds, so a formally empty shell has one too.", "Energies are from the valence-band top, and states are counted down to −12 eV, or −17 for Bi 6s, Bi 6p and S 3p. A shell may have gaps between its marks, so its centre is a mean and needn't be a level. Weight in a distant band can pull a mark far out, and the centre too.", "The shares of the highest filled and the lowest empty state are means over any states that are degenerate with them. Those within 0.3 eV can differ, since a flatter band nearby can outweigh that state.", "The rest of the states lies in shells that aren't named, such as most elements' outer s, or in no orbital, as between the atoms. Most metals' empty p shells aren't projected on, so their neighbours' counts and shares take in part of that weight.", "These states are calculated without spin–orbit coupling, which would split Bi 6p, and could mix or swap the make-up of the band edges.", "The remaining notes are on the crystal's structure and ground state.", "A measured crystal that otherwise matches it is reported with a distortion to a lower symmetry, which the calculated one lacks.", "r²SCAN puts Cu's and Ag's filled d levels too high, so such a compound's gap is typically 0.6 to 1.1 eV too narrow, and can close.", "With spin–orbit coupling a gap in r²SCAN is usually too narrow, so it needn't be nearer the real one than the gap without."], "structure": {"cell": {"a": 4.027, "c": 19.013}, "sites": [["Ag", "3a", 0, 0, 0], ["Bi", "3b", 0, 0, 0.5], ["S", "6c", 0, 0, 0.2525]], "relaxed_in": "r²SCAN", "starting_structure": "a calculated one from the Materials Project"}, "values": {"filled_shells": {"Ag 4d": {"electrons_per_atom": 9.9, "centre_eV": -3.37, "lower_mark_eV": -4.5, "upper_mark_eV": -1.8}, "Bi 6s": {"electrons_per_atom": 2.0, "centre_eV": -10.53, "lower_mark_eV": -14.1, "upper_mark_eV": -3.5}, "Bi 6p": {"electrons_per_atom": 2.2, "centre_eV": null, "lower_mark_eV": null, "upper_mark_eV": -1.7}, "S 3p": {"electrons_per_atom": 4.8, "centre_eV": -3.1, "lower_mark_eV": -5.5, "upper_mark_eV": -0.9}}, "shares_within_0.3_eV_of_the_valence_band_top_percent": {"S 3p": 69, "Ag 4d": 19, "Bi 6s": 9, "Bi 6p": 2, "the rest": 2}, "shares_within_0.3_eV_of_the_conduction_band_bottom_percent": {"Bi 6p": 63, "S 3p": 9, "Ag 4d": 1, "the rest": 28}, "shares_of_the_highest_filled_state_percent": {"S 3p": 70, "Ag 4d": 19, "Bi 6s": 9, "the rest": 2}, "shares_of_the_lowest_empty_state_percent": {"Bi 6p": 66, "Ag 4d": 1, "the rest": 32}}, "ground_state": {"method": "r²SCAN", "program": "our DFT code", "energy_above_hull_meV_per_atom": 10, "magnetic_order": "none"}, "notes_on_the_results": {"notes": ["Part of Bi 6p lies far down, among the s bands, which pull its lower mark down to −12.6 eV, and can pull its centre too, which comes out at −4.84 eV, so neither is given as a value.", "The remaining notes are on the crystal's structure and ground state.", "The crystal lies 10 meV per atom above another structure of this formula, one from our own calculations in space group P3_121."]}, "run_times": {"this_property": ["Our DFT code, r²SCAN single point with density of states (4 atoms, 9×9×9 k-mesh, 16×16×16 k-mesh for the density of states): 12 s on 4 vCPUs (AMD EPYC)."]}}